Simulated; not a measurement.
{"formula": "GaAlSb2", "space_group": "P-4m2", "property": "core-level shift in X-ray photoemission", "of": {"line": "Sb 3d", "reference": "antimony, in space group 166"}, "method": {"name": "r²SCAN without spin–orbit coupling, with a core electron taken out of one atom in a supercell of 32 atoms, and the valence electrons relaxed (ΔSCF). Our own script subtracts the reference crystal's result", "program": "VASP 6.6.1, with our DFT code and pydefect 0.10.1 for a charged supercell's images", "known_error": "In our tests on 31 lines of mostly covalent crystals with a gap and no oxygen or halogen, it missed the measured shifts by 0.3 eV on average, usually too high, and by about 0.9 in diamond, AlN and ZnS, while in ionic oxides most shifts were about 1 eV too high."}, "notes": ["The hole leaves the supercell charged. The screening part includes a correction of +0.17 eV for its periodic images, with the electrons' permittivity of 12.4 that our DFT code gives in r²SCAN.", "Counted from the valence band's top, as the known error's measurements of such crystals are too, a shift tells as much of that top as of the atom's charge. Counted from the Fermi level, as most spectra are, the line would lie higher by up to that top's real distance from the conduction band. The top is r²SCAN's, whose error differs between kinds of state, so a small shift between two crystals with unlike tops may be the functional's.", "If the valence band's top is mainly of the p states of Sb, spin–orbit coupling would raise it, and the shift with it, by tenths of an eV.", "A positive shift is a higher binding energy than the reference's. The initial-state part is from the level's depth in the ground state, and the screening part is positive where the hole is screened less well than in the reference. Satellites, vibrations and surfaces are left out.", "The level's depth is from the crystal's own cell, and the screening part from two runs of the supercell with the same settings, with the hole and without. There the hole's atom is a species of its own, and the others may have softer PAW files.", "The reference was calculated at its measured structure.", "The remaining notes are on the crystal's structure and ground state.", "Without spin–orbit coupling, a narrow gap in r²SCAN+rVV10 of a compound of Sb, Te, Hg or Tl can be too wide as well as too narrow.", "With spin–orbit coupling a gap in r²SCAN+rVV10 is usually too narrow, so it needn't be nearer the real one than the gap without."], "values": {"binding_energy_from_the_valence_band_top_eV": 527.56, "binding_energy_shift_eV": -0.64, "initial_state_part_eV": -1.1, "screening_part_eV": 0.45, "counted_from": "the valence band's top", "reference_counted_from": "the Fermi level"}, "structure": {"cell": {"a": 4.338, "c": 6.129}, "sites": [["Ga", "1a", 0, 0, 0], ["Al", "1c", 0.5, 0.5, 0.5], ["Sb", "2g", 0, 0.5, 0.2487]], "relaxed_in": "r²SCAN+rVV10", "starting_structure": "an ordered model of a disordered alloy, made by putting other elements into a structure from the Materials Project or the Crystallography Open Database and relaxing it with the learned potential PET-OMat"}, "ground_state": {"method": "r²SCAN+rVV10", "program": "our DFT code", "energy_above_hull_meV_per_atom": 4, "magnetic_order": "none"}, "run_times": {"this_property": ["Our DFT code, r²SCAN DFPT permittivity and Born charges with their ground state (4 atoms, 256 k-points, 2,048-point k-mesh for the density and further k-points of its own for the field's response): 1.7 min on 4 vCPUs (AMD EPYC).", "pydefect, image-charge correction: 3 s on 4 vCPUs (AMD EPYC).", "Its runs, timed or not, include those on its reference."]}}